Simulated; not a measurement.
{"formula": "BaAg2SnSe4", "space_group": "I222", "property": "point defect", "of": {"defect": "Ag on Ba's site"}, "method": {"name": "DD-RSH-CAM supercell at one k-point, with the atoms held where r²SCAN+rVV10 left them after a search in PBEsol, and corrected for its size", "program": "VASP 6.6.1, with our DFT code for the band gap and the permittivities, and pydefect 0.10.1 for the correction"}, "notes": ["Charges from +1 to −3 were calculated, in a supercell of 48 atoms whose images lie 11.2 Å apart. There, at one mean-value k-point, away from Γ, VASP relaxed 18 defect structures with PBEsol, and then, with r²SCAN+rVV10, the best at each charge that the defect held. A relaxation stops, often at its first step in the second functional, once it is predicted to gain under 4 meV more in the first or 8 meV in the second, and that gain is counted. One that runs out of steps may have up to 50 meV left. The size correction (after Kumagai and Oba) uses a static permittivity of 10.6 to 14.5 by axis.", "A shallow level's depth isn't the hybrid's own, since the model takes its mass and permittivity from the study in r²SCAN.", "The remaining notes are on the crystal's structure and ground state.", "r²SCAN+rVV10 puts Cu's and Ag's filled d levels too high, so such a compound's gap is typically 0.6 to 1.1 eV too narrow, and can close."], "caution": "Some of these results are doubtful; see the notes after them.", "structure": {"cell": {"a": 7.14, "b": 7.463, "c": 8.339}, "sites": [["Ag", "4i", 0, 0, 0.3208], ["Ba", "2b", 0.5, 0, 0], ["Sn", "2d", 0, 0.5, 0], ["Se", "8k", 0.205, 0.3019, 0.1738]], "relaxed_in": "r²SCAN+rVV10", "starting_structure": "a measured one from the Crystallography Open Database"}, "values": {"host_band_gap_eV": 1.29, "stable_charges": [0, -1], "transition_levels": [{"charges": "0/-1", "above_valence_band_eV": 0.03, "below_conduction_band_eV": 1.26, "kind": "shallow acceptor"}]}, "ground_state": {"method": "r²SCAN+rVV10", "program": "our DFT code", "energy_above_hull_meV_per_atom": 0, "magnetic_order": "none"}, "notes_on_the_results": {"notes": ["VASP then ran DD-RSH-CAM on four of the defect's structures and on the perfect cell, with the atoms held. Those are the states that were stable in r²SCAN or might become so, with any other spin that lay lowest in PBEsol but that neither of the two could hold, and the hybrid hasn't tested any other charge. The valence-band top is the perfect cell's highest level, moved by r²SCAN's step from its k-point to the true top, and the gap of 1.3 eV is DD-RSH-CAM's by our DFT code. These values leave out spin–orbit coupling, which hardly changes the ground state's gap. DD-RSH-CAM's share of exact exchange falls from 100% at short range to 14% at long range, which is the inverse of the crystal's electronic permittivity, and is half way between at 0.4 Å.", "As the Fermi level rises through the gap, the defect's charge goes from 0 to −1. (0/−1) is shallow: no deeper state of its hole was found, and a hydrogen-like model with a calculated band mass of 0.36 free-electron masses binds it by roughly 0.032 eV. No positive state was found to be stable in the gap.", "Counting from the valence-band top, the study from r²SCAN+rVV10's energies, in HSE06's gap of 0.9 eV, has (0/−1) shallow, about 0.032 eV from the valence-band top by a hydrogen-like model.", "At a charge of −1, it has 4 Se at 2.60 to 3.49 Å and 3 Ag at 2.95 to 4.20 Å, where Ba had 8 Se at 3.42 Å and 4 Ag at 4.02 Å (of which 3 Ag are now 4.27 to 4.35 Å away and 4 Se are now 4.87 to 5.19 Å away), and lies 2.2 Å off the site.", "In DD-RSH-CAM some of the charge is in a band at a charge of 0, so that state is left out.", "At a charge of −3 at least one starting structure didn't settle, or rearranged the whole cell, and is left out. Where Ag has a partly filled d or f shell, its levels are less sure, since its structures and spins come from semilocal functionals, and a hybrid too can misplace such a shell.", "These further numbers aren't settled. A state at a charge of 0 isn't counted, since some of the charge is in a band. If it is counted, then by DD-RSH-CAM's own states, at 0, −1, −2 and −3, (0/−1) lies 0.08 eV inside the valence band. The energy of so spread a hole depends on the cell. At its one k-point, the perfect crystal's highest filled level lies 0.35 eV below the valence-band top, and the hole gains up to 0.23 eV by exchange with itself.", "At a charge of −1 it has moved so far that it is really an interstitial beside a vacancy. Only the nearest neighbours are listed, so longer bonds may be left out."], "on_the_method": {"known_error": "This sort of defect wasn't checked systematically, but donors' levels deeper than 0.1 eV were 0.4 eV from measured ones on average, and anion vacancies' 0.2 eV."}}, "run_times": {"this_property": ["Our DFT code, r²SCAN DFPT permittivity and Born charges with their ground state (8 atoms, 192 k-points, 8×8×8 k-mesh for the density and further k-points of its own for the field's response): 73 s on 16 vCPUs (AMD EPYC).", "Our DFT code, RPA@r²SCAN dielectric matrix at one q-point with its ground state (8 atoms, 4 k-points, 927 empty bands, 150 eV screening cutoff): 28 s on 16 vCPUs (AMD EPYC).", "Our DFT code, DD-RSH-CAM single point (8 atoms, 4×4×4 k-mesh): 85 s on 16 vCPUs (AMD EPYC).", "Our DFT code, DD-RSH-CAM's screened stand-in single point with band energies (8 atoms, 4×4×4 k-mesh, bands at 1 k-point): 84 s on 16 vCPUs (AMD EPYC).", "Our DFT code, r²SCAN single point, 2 runs (8 atoms): 7 s (45 k-points) and 13 s (192 k-points) on 4 vCPUs (AMD EPYC).", "Our DFT code, r²SCAN single point with band energies, 2 runs (8 atoms, 108 k-points): 13 s (bands at 8 k-points) and 33 s (bands at 95 k-points) on 4 vCPUs (AMD EPYC).", "Our DFT code, HSE06 single point with band energies (8 atoms, 4×4×4 k-mesh, bands at 2 k-points): 62 s on 16 vCPUs (AMD EPYC).", "Our DFT code, HSE06 single point (8 atoms, 4×4×4 k-mesh): 48 s on 16 vCPUs (AMD EPYC).", "Our DFT code, r²SCAN single point with band energies (8 atoms, 96 k-points, bands at 4 k-points): 14 s on 4 vCPUs (AMD EPYC).", "Our DFT code, r²SCAN DFPT Γ-point phonons, permittivity and Born charges with their ground state (8 atoms, 192 k-points, 8×8×8 k-mesh for the density and further k-points of its own for the field's response): 1.9 min on 16 vCPUs (AMD EPYC).", "pydefect, finite-size charge corrections, 21 runs: 2 to 3 s each on 4 vCPUs (AMD EPYC), summing to 51 s.", "Its runs, timed or not, include those on the perfect crystal, and the semilocal search for the defect's structures."]}}